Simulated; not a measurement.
{"formula": "Ca5Ge3O11", "space_group": "P-1", "property": "core-level binding energy in X-ray photoemission", "of": {"line": "O 1s"}, "method": {"name": "HSE06 without the valence electrons' spin–orbit coupling, with a core electron taken out of one atom in a supercell of 76 atoms, and the valence electrons relaxed (ΔSCF)", "program": "dft", "known_error": "In our tests without moments, this calculation in HSE06 missed 25 measured lines of B to Ti by 0.45 eV on average, mostly on the low side."}, "notes": ["The hole leaves the supercell charged. The DFT code adds 0.63 eV for its periodic images, with the electrons' permittivity of 3.1 to 3.2 that it gives in r²SCAN.", "Counted from the valence band's top, an energy tells as much of that top as of the atom's charge, and a spectrum that is counted from the Fermi level would lie higher.", "The sites of O are numbered as the structure lists them, and a value without a site is the mean over its atoms.", "The energies are the calculation's own, with no measured line to set their scale. In the supercell, the DFT code's search for a lower state of the electrons was off. Satellites, vibrations and surfaces are left out.", "The remaining notes are on the crystal's structure and ground state.", "The gap in r²SCAN is typically 20 to 30% too narrow, by our tests."], "values": {"binding_energy_from_the_valence_band_top_eV": 526.93, "binding_energy_from_the_valence_band_top_by_site_eV": {"O1": 526.53, "O2": 527.23, "O3": 526.54, "O4": 526.99, "O5": 526.82, "O6": 527.22, "O7": 526.52, "O8": 528.18, "O9": 526.36, "O10": 526.89, "O11": 526.98}, "counted_from": "the valence band's top"}, "structure": {"cell": {"a": 6.96, "b": 6.981, "c": 11.019, "alpha": 85.45, "beta": 84.47, "gamma": 77.53}, "sites": [["Ca", "2i", 0.0032, 0.0325, 0.2431], ["Ca", "2i", 0.0747, 0.4506, 0.7536], ["Ca", "2i", 0.2887, 0.7009, 0.0044], ["Ca", "2i", 0.318, 0.6743, 0.4931], ["Ca", "2i", 0.4596, 0.0947, 0.7681], ["Ge", "2i", 0.1939, 0.1828, 0.4636], ["Ge", "2i", 0.2059, 0.2142, 0.0159], ["Ge", "2i", 0.4542, 0.4263, 0.2675], ["O", "2i", 0.0107, 0.6859, 0.8946], ["O", "2i", 0.0251, 0.7118, 0.6051], ["O", "2i", 0.1319, 0.1533, 0.8766], ["O", "2i", 0.1645, 0.1579, 0.621], ["O", "2i", 0.248, 0.5779, 0.2117], ["O", "2i", 0.2834, 0.9664, 0.3873], ["O", "2i", 0.2924, 0.9941, 0.1025], ["O", "2i", 0.3658, 0.3414, 0.4237], ["O", "2i", 0.3742, 0.3612, 0.9633], ["O", "2i", 0.3991, 0.7788, 0.7956], ["O", "2i", 0.4085, 0.4274, 0.6696]], "relaxed_in": "r²SCAN", "starting_structure": "a measured one from the Crystallography Open Database"}, "ground_state": {"method": "r²SCAN", "program": "dft", "energy_above_hull_meV_per_atom": 10, "magnetic_order": "none"}, "notes_on_the_results": {"notes": ["The same calculation in plain r²SCAN gives a mean of 528.41 eV. Part of that difference is the core's own, and alike in all of the element's crystals."]}, "run_times": {"this_property": ["HSE06 single point (38 atoms, 8 k-points): 20 s on 16 vCPUs (AMD EPYC).", "r²SCAN DFPT permittivity and Born charges with their ground state (38 atoms, 18 k-points, further k-points of its own for the field's response): 39 s on 16 vCPUs (AMD EPYC).", "pydefect, image-charge correction: 2 s on 4 vCPUs (Intel Xeon).", "HSE06 ΔSCF core-level binding energy from a ground state and a spin-polarised core-hole run, 11 runs (76 atoms, 4 k-points): 19 to 23 min each on 32 vCPUs (AMD EPYC), summing to 3.8 h.", "r²SCAN single point (38 atoms, 8 k-points): 9 s on 4 vCPUs (AMD EPYC).", "r²SCAN ΔSCF core-level binding energy from a ground state and a spin-polarised core-hole run, 11 runs (76 atoms, 4 k-points): 58 to 77 s each on 16 vCPUs (AMD EPYC), summing to 12 min.", "Together these used 124 vCPU-hours."]}}